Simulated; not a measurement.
{"conductor": "MoP (WC type)", "space_group": "P-6m2 (187)", "shape": "a free-standing (10-10) film whose faces are the two unlike sides of one cut, with the upper ending in P", "atoms_in_the_bare_cut's_repeat": "Mo4P4", "cover_on_the_upper_face": "N", "nominal_thickness_nm_at_r²SCAN's_lattice": 1.12, "series": ["The (10-10) films of MoP (WC type) whose faces are the two unlike sides of one cut, with the upper ending in P, with N on the upper face", "Covers on the 1.12 nm (10-10) film of MoP (WC type) whose faces are the two unlike sides of one cut, with the upper ending in P"], "about": "The ballistic conductance counts the channels that are open along the current, with the atoms at rest. It's the most that this perfect periodic structure could pass, with ideal contacts, and isn't a resistivity: a real line conducts far less once it's longer than a mean free path, and roughness can scatter its surface's states most.", "method": "Plane-wave PAW DFT in VASP, in r²SCAN, PBEsol, RPBE and PBEsol+SOC, at 450 eV, with the datasets N, P and Mo_pv, about 13 Å of vacuum and no dipole correction. The structure is r²SCAN's, and in PBEsol and RPBE it's scaled evenly to that method's own bulk volume, without being relaxed again. PBEsol+SOC adds spin–orbit coupling to PBEsol's converged potential, without further self-consistency. The self-consistent run, which gives the work function, has a Gaussian smearing of 0.06 eV, and k-points that span 60 Å or more. In its fixed potential we took the bands and their slopes at 681 k-points in r²SCAN, on a mesh that is 2 times as fine near the Fermi level. Our own script then continued each level linearly across its cell of that mesh, found the chemical potential at 300 K, and averaged the number of open channels over the electrons' energies. The bulk's values are calculated likewise, along the same direction. The nominal thickness is that of a layer that holds the conductor's atoms at the bulk's mean volume for an atom. The adsorption energy is over the bare film and half of a molecule of N2, at 0 K and with no zero-point energy, so a negative one binds. 1 fΩ m² is 10⁻¹⁵ Ω m², and one quantum is 77.5 µS.", "structure_found_by": "It's a flat cut through the crystal. It keeps r²SCAN's bulk lattice along its plane, in the shortest repeat. PBEsol relaxed all its atoms, both as cut and from a shaken start with no symmetry. The shaken one ended no lower, to within 5 meV, so r²SCAN then relaxed the other. Longer repeats and other packings weren't searched, so it needn't be the lowest form, and a real film might reconstruct or break up. One N atom in each repeat was then set on the upper face at 6 places in turn, and the whole film was shaken and relaxed in PBEsol. Those ended up to 0.28 eV apart, and r²SCAN relaxed the lowest, in any symmetry that it nearly had and that cost it no energy. It did the same for the next that was over 0.02 eV higher, and this is the lower of the two. Other coverages, other orders and starts beneath the face weren't tried. The cover has one atom in each repeat of the bare film, or 9.7 per nm². It's perfectly ordered, so it changes the bands but scatters nothing. Its atoms lie 3.2 Å apart, in rows that are 3.2 Å apart and run at 0° to [0001] and 90° to [1-210]. r²SCAN's relaxation has 0.1 eV of smearing, and k-points that span 40 Å or more. With those it also tried a start with parallel moments and one with mixed signs. No moment of 0.1 μB stayed that lowers the cell by 3 meV, so the final runs start with no spin.", "tests": "Our sums gave free electrons' exact conductance within 1% in one, two and three dimensions, but they can miscount at a node or a small gap, usually upwards, unless the mesh there is very fine. Several metals' bulk conductances are within about 1% of those that a second code, our DFT code, gave by another method, and CoSi's and CuAl2's within 3%. A finer mesh moved most tested bulks' by at most about 1%. In seven films, of Cu, Ru, Mo, NiAl, MoP, CoSi and NbAs, a cutoff of 600 eV, 5 Å more vacuum, denser k-points or a finer mesh for the bands moved r²SCAN's conductance by at most 1.1%, its excess energy by 0.4% and its work function by 0.03 eV (0.7%). ", "lab_check": "The conductance hasn't been checked against measurements. The work functions missed our check, on 24 clean faces of ten elements, in films of 1.5 nm or more, against Derry, Kern and Worth's recommended values (as arXiv:1902.07811 quotes them). On average r²SCAN's were 0.28 eV (5.9%) off, PBEsol's 0.20 eV (4.2%) and RPBE's 0.41 eV (8.7%), mostly too low, where our mark was 5%. Their changes between faces were 38 to 43% off, against a mark of 35%, though about 89% had the right sign.", "results": {"r²SCAN": {"ballistic_conductance_along": {"[0001]": {"in_quanta_of_2e2_over_h_per_nm_of_width": 8.56, "per_area_of_the_cross_section_per_fOhm_m2": 0.592, "the_bulk's_per_fOhm_m2": 0.734, "over_the_bulk's": 0.806, "over_the_bare_film's": 1.06, "quanta_with_the_chemical_potential_shifted_by_eV": {"-0.2": 10.3, "-0.1": 10.3, "+0.1": 8.6, "+0.2": 8.6}, "conductivity_over_the_bulk's_if_all_states_had_one_lifetime": 0.742}, "[1-210]": {"in_quanta_of_2e2_over_h_per_nm_of_width": 8.1, "per_area_of_the_cross_section_per_fOhm_m2": 0.56, "the_bulk's_per_fOhm_m2": 0.6, "over_the_bulk's": 0.934, "over_the_bare_film's": 1.01, "quanta_with_the_chemical_potential_shifted_by_eV": {"-0.2": 9.27, "-0.1": 9.11, "+0.1": 7.97, "+0.2": 7.83}, "conductivity_over_the_bulk's_if_all_states_had_one_lifetime": 0.728}}, "density_of_states_at_the_chemical_potential_per_eV_and_atom_of_the_conductor": 0.453, "the_bulk's_density_of_states": 0.369, "mean_of_the_two_faces'_work_functions_eV": 4.65, "adsorption_energy_eV_per_atom": 1.06}, "PBEsol": {"lengths_scaled_by": 0.993, "ballistic_conductance_along": {"[0001]": {"in_quanta_of_2e2_over_h_per_nm_of_width": 8.73, "per_area_of_the_cross_section_per_fOhm_m2": 0.607, "the_bulk's_per_fOhm_m2": 0.758, "over_the_bulk's": 0.801, "over_the_bare_film's": 0.99, "quanta_with_the_chemical_potential_shifted_by_eV": {"-0.2": 10.6, "-0.1": 10.5, "+0.1": 9.12, "+0.2": 8.96}, "conductivity_over_the_bulk's_if_all_states_had_one_lifetime": 0.738}, "[1-210]": {"in_quanta_of_2e2_over_h_per_nm_of_width": 8.34, "per_area_of_the_cross_section_per_fOhm_m2": 0.58, "the_bulk's_per_fOhm_m2": 0.628, "over_the_bulk's": 0.924, "over_the_bare_film's": 1.03, "quanta_with_the_chemical_potential_shifted_by_eV": {"-0.2": 9.73, "-0.1": 9.34, "+0.1": 8.44, "+0.2": 8.18}, "conductivity_over_the_bulk's_if_all_states_had_one_lifetime": 0.739}}, "density_of_states_at_the_chemical_potential_per_eV_and_atom_of_the_conductor": 0.45, "the_bulk's_density_of_states": 0.384, "mean_of_the_two_faces'_work_functions_eV": 4.71, "adsorption_energy_eV_per_atom": 0.78}, "RPBE": {"lengths_scaled_by": 1.0061, "ballistic_conductance_along": {"[0001]": {"in_quanta_of_2e2_over_h_per_nm_of_width": 8.78, "per_area_of_the_cross_section_per_fOhm_m2": 0.603, "the_bulk's_per_fOhm_m2": 0.737, "over_the_bulk's": 0.819, "over_the_bare_film's": 1.04, "quanta_with_the_chemical_potential_shifted_by_eV": {"-0.2": 10.3, "-0.1": 10.7, "+0.1": 9.33, "+0.2": 8.64}, "conductivity_over_the_bulk's_if_all_states_had_one_lifetime": 0.768}, "[1-210]": {"in_quanta_of_2e2_over_h_per_nm_of_width": 8.16, "per_area_of_the_cross_section_per_fOhm_m2": 0.561, "the_bulk's_per_fOhm_m2": 0.604, "over_the_bulk's": 0.928, "over_the_bare_film's": 1.0, "quanta_with_the_chemical_potential_shifted_by_eV": {"-0.2": 9.65, "-0.1": 9.18, "+0.1": 8.2, "+0.2": 7.93}, "conductivity_over_the_bulk's_if_all_states_had_one_lifetime": 0.724}}, "density_of_states_at_the_chemical_potential_per_eV_and_atom_of_the_conductor": 0.498, "the_bulk's_density_of_states": 0.408, "mean_of_the_two_faces'_work_functions_eV": 4.51, "adsorption_energy_eV_per_atom": 1.33}, "PBEsol+SOC": {"lengths_scaled_by": 0.993, "ballistic_conductance_along": {"[0001]": {"in_quanta_of_2e2_over_h_per_nm_of_width": 8.76, "per_area_of_the_cross_section_per_fOhm_m2": 0.61, "the_bulk's_per_fOhm_m2": 0.757, "over_the_bulk's": 0.805, "over_the_bare_film's": 1.02, "quanta_with_the_chemical_potential_shifted_by_eV": {"-0.2": 10.5, "-0.1": 10.5, "+0.1": 9.38, "+0.2": 8.95}, "conductivity_over_the_bulk's_if_all_states_had_one_lifetime": 0.708}, "[1-210]": {"in_quanta_of_2e2_over_h_per_nm_of_width": 8.29, "per_area_of_the_cross_section_per_fOhm_m2": 0.577, "the_bulk's_per_fOhm_m2": 0.627, "over_the_bulk's": 0.92, "over_the_bare_film's": 1.03, "quanta_with_the_chemical_potential_shifted_by_eV": {"-0.2": 9.81, "-0.1": 9.15, "+0.1": 8.32, "+0.2": 8.13}, "conductivity_over_the_bulk's_if_all_states_had_one_lifetime": 0.719}}, "density_of_states_at_the_chemical_potential_per_eV_and_atom_of_the_conductor": 0.457, "the_bulk's_density_of_states": 0.385}}, "agreement_on_the_conductance_per_area": {"[0001]": {"range_across_methods_as_percent_of_their_mean": 3, "it_is": "below the bulk's in every method"}, "[1-210]": {"range_across_methods_as_percent_of_their_mean": 4, "it_is": "below the bulk's in every method"}}, "inside_the_film": {"about": "In r²SCAN. The shares of the conductance along [0001] weigh each state by its projections on the atoms' spheres, which favour d orbitals.", "layers": 8, "spacings_of_the_top_layers_in_the_bulk_and_here_A": [[0.934, 1.034], [1.868, 1.852], [0.934, 0.925]], "the_cover": {"atoms_per_nm2": 9.7, "height_over_the_conductor's_highest_atom_A": 0.73, "bonds_within_1.25_times_its_shortest_A": {"P": [1.75, 1.75]}, "percent_of_the_conductance": 7.5}, "percent_of_the_conductance_by_layer_from_the_top": [["P", 7.9], ["Mo", 22.8], ["P", 1.3], ["Mo", 19.1], ["P", 1.1], ["Mo", 11.9], ["P", 1.4], ["Mo", 26.9]]}, "structure_in_r²SCAN": {"repeat_A": [[3.1801, 0.0, 0.0], [0.0, 3.2359, 0.0]], "currents'_directions": {"[0001]": [1.0, 0.0, 0.0], "[1-210]": [0.0, -1.0, 0.0]}, "atoms_A": [["Mo", 3.197, -1.671, 7.646], ["P", 1.607, -0.053, 8.299], ["Mo", 3.197, -0.053, 10.193], ["P", 1.607, -1.671, 11.164], ["Mo", 3.197, -1.671, 13.046], ["P", 1.607, -0.053, 13.971], ["Mo", 3.197, -0.053, 15.822], ["P", 1.607, -1.671, 16.856], ["N", 0.017, 1.565, 17.582]]}, "notes_on_the_results": {"doubts": ["In r²SCAN the cover is unstable to its molecules at this coverage."]}, "run_times": ["r²SCAN relaxation of a bulk crystal, in VASP, 2 runs (2 atoms): 23 to 80 s each on 16 vCPUs (AMD EPYC).", "r²SCAN bands of a bulk crystal, in VASP (2 atoms): 307 s on 16 vCPUs (AMD EPYC).", "PBEsol relaxation of a bulk crystal, in VASP, 2 runs (2 atoms): 12 to 25 s each on 16 vCPUs (AMD EPYC).", "PBEsol bands of a bulk crystal, in VASP (2 atoms): 85 s on 16 vCPUs (Intel Xeon).", "RPBE relaxation of a bulk crystal, in VASP, 2 runs (2 atoms): 9 to 28 s each on 16 vCPUs (AMD EPYC).", "RPBE bands of a bulk crystal, in VASP (2 atoms): 112 s on 16 vCPUs (AMD EPYC).", "PBEsol bands with spin–orbit coupling of a bulk crystal, in VASP (2 atoms): 344 s on 16 vCPUs (AMD EPYC).", "PBEsol relaxation of a film, in VASP, 10 runs (8 to 9 atoms): 49 to 1,217 s each on 16 vCPUs (AMD EPYC, Intel Xeon).", "r²SCAN relaxation of a film, in VASP, 3 runs (8 to 9 atoms): 517 to 765 s each on 16 vCPUs (AMD EPYC, Intel Xeon).", "r²SCAN single point of a film, in VASP, 7 runs (8 to 9 atoms): 209 to 608 s each on 16 vCPUs (AMD EPYC, Intel Xeon).", "r²SCAN bands of a film, in VASP, 2 runs (8 to 9 atoms): 948 to 1,763 s each on 16 vCPUs (AMD EPYC, Intel Xeon).", "r²SCAN single point of a bulk crystal, in VASP (2 atoms): 281 s on 16 vCPUs (Intel Xeon).", "PBEsol bands of a film, in VASP, 2 runs (8 to 9 atoms): 396 to 522 s each on 16 vCPUs (AMD EPYC).", "PBEsol single point of a bulk crystal, in VASP (2 atoms): 63 s on 16 vCPUs (Intel Xeon).", "RPBE bands of a film, in VASP, 2 runs (8 to 9 atoms): 259 to 429 s each on 16 vCPUs (AMD EPYC, Intel Xeon).", "RPBE single point of a bulk crystal, in VASP (2 atoms): 49 s on 16 vCPUs (Intel Xeon).", "PBEsol bands with spin–orbit coupling of a film, in VASP, 2 runs (8 to 9 atoms): 1,358 to 1,372 s each on 16 vCPUs (AMD EPYC).", "PBEsol relaxation of a film, in VASP, which ended unfinished (9 atoms): 1,591 s on 16 vCPUs (AMD EPYC).", "r²SCAN relaxation of a molecule, in VASP, 2 runs (2 atoms): 21 to 35 s each on 16 vCPUs (AMD EPYC).", "r²SCAN single point of a molecule, in VASP (2 atoms): 20 s on 16 vCPUs (AMD EPYC).", "PBEsol single point of a film, in VASP (8 atoms): 131 s on 16 vCPUs (AMD EPYC).", "PBEsol relaxation of a molecule, in VASP, 2 runs (2 atoms): 8 to 25 s each on 16 vCPUs (AMD EPYC, Intel Xeon).", "PBEsol single point of a molecule, in VASP (2 atoms): 11 s on 16 vCPUs (AMD EPYC).", "RPBE single point of a film, in VASP (8 atoms): 116 s on 16 vCPUs (Intel Xeon).", "RPBE relaxation of a molecule, in VASP, 2 runs (2 atoms): 7 to 18 s each on 16 vCPUs (AMD EPYC, Intel Xeon).", "RPBE single point of a molecule, in VASP (2 atoms): 19 s on 16 vCPUs (AMD EPYC)."]}